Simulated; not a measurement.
{"material": "amorphous Ti₀.₇Hf₀.₃O₂ on GaN", "family": "amorphous insulators on GaN and silicon carbide", "design": {"channel": "GaN", "host": "Ti", "guest": "Hf", "share": 0.3, "nitrogen": 0}, "what": "one periodic stack of amorphous Ti₀.₇Hf₀.₃O₂ and GaN(0001), with two interfaces", "formula": "Ga120Hf11Ti25H18N120O81", "method": "Quenched from the melt with the learned potential PET-MAD, and partly relaxed in r²SCAN with the channel's inner planes held. The barriers use this stack's line-up, HSE06 edges for the channel, and dielectric-dependent PBE0 edges for the vibrating glass. The channel is two mirrored halves, whose backs are capped with hydrogen and face each other across a gap.", "check_against_measurements": {"summary": "Barriers for holes were compared with 18 photoemission values from three groups, mostly of simple oxides on GaN. A change of insulator within one group's values was 0.63 eV off, against 1.03 eV for predicting no change, but among the metal oxides alone it was hardly better than predicting no change. Barriers for electrons failed the same check (1.6 eV off, no better than no change), and oxynitrides, the interface's own dipole and the other properties are unchecked.", "properties": {"barrier for holes": {"bar": "missed, with an error in a change of 0.63 eV, where 0.5 was allowed and predicting no change gives 1.03", "least_change_taken_as_resolved": "0.65 eV"}}, "failed": {"barrier for electrons": "an error in a change of 1.63 eV, against a bar of 0.50 and 1.60 for predicting no change"}}, "known_limit": "Against 12 measured cases on GaN and SiC, ten of this method's conduction edges were within about 0.8 eV, as often high as low. MgO's was about 3 eV too low, and that of an oxide of Al and Ti 1.5 eV too high. So a change in the barrier for electrons between insulators was no better than predicting none.", "caveats": ["By our own rule, a cell is partly crystallised if its cations' strongest Bragg peak is over half a perfect crystal's. Glassy ones have 0.15 to 0.4 of it, and some lie between.", "The hybrid's gaps of these glasses can miss those of real films by about 2 eV either way. Silica's is 9.9 eV against a measured 8.9 (Afanas'ev and Stesmans, 2000), and MgO's barriers on GaN are 2.3 eV for holes and 0.1 for electrons, against a measured 1.2 and 2.8 (Supardan and colleagues, 2019)."], "against_photoemission": "This very pair wasn't compared. In the check's TiO₂ on GaN, the insulator's conduction edge over the channel's valence edge is 0.53 eV above one group's measured value, and the barrier for holes is 0.34 eV above one group's measured value. This design may miss by another amount.", "quench_ps": 13.8, "partly_crystallised": false, "strongest_bragg_peak_of_the_cations": 0.269, "barriers_ev": {"electrons": 0.891, "holes": 0.87}, "r2scan_gap_at_one_k_point_ev": 2.116, "largest_force_left_ev_angstrom": 0.071, "structure_from_learned_potential": {"lattice_angstrom": [[9.567, 5.524, 0.0], [-9.567, 5.524, 0.0], [0.0, 0.0, 45.588]], "sites_fractional": [["Ga", 0.9892, 0.5047, 0.6158], ["Ga", 0.162, 0.8318, 0.6146], ["Ga", 0.9929, 0.998, 0.6134], ["Ga", 0.1631, 0.3323, 0.6136], ["Ga", 0.3225, 0.664, 0.6156], ["Ga", 0.3245, 0.1625, 0.6137], ["Ga", 0.4973, 0.5008, 0.6142], ["Ga", 0.6618, 0.8328, 0.6147], ["Ga", 0.4931, 0.0002, 0.6163], ["Ga", 0.6607, 0.3343, 0.6154], ["Ga", 0.8238, 0.6637, 0.6162], ["Ga", 0.8297, 0.1677, 0.6165], ["N", 0.1596, 0.665, 0.6007], ["N", 0.3282, 0.9982, 0.6002], ["N", 0.1591, 0.1645, 0.5999], ["N", 0.3289, 0.5006, 0.6009], ["N", 0.4928, 0.8318, 0.6029], ["N", 0.4917, 0.3306, 0.6016], ["N", 0.6618, 0.6679, 0.6005], ["N", 0.8273, 0.0009, 0.6008], ["N", 0.6622, 0.1662, 0.6026], ["N", 0.824, 0.4999, 0.6], ["N", 0.9932, 0.8301, 0.6022], ["N", 0.9957, 0.3372, 0.6032], ["Ga", 0.1657, 0.6661, 0.5584], ["Ga", 0.3329, 0.9994, 0.5581], ["Ga", 0.1661, 0.1664, 0.5576], ["Ga", 0.3331, 0.5005, 0.5583], ["Ga", 0.4989, 0.8331, 0.5591], ["Ga", 0.4994, 0.3331, 0.5585], ["Ga", 0.6667, 0.667, 0.5582], ["Ga", 0.8325, 0.0004, 0.5582], ["Ga", 0.6661, 0.1666, 0.5591], ["Ga", 0.8324, 0.5003, 0.5582], ["Ga", 0.9989, 0.8321, 0.5587], ["Ga", 0.999, 0.334, 0.5591], ["N", 0.0, 0.5, 0.5445], ["N", 0.1667, 0.8333, 0.5445], ["N", 0.0, 0.0, 0.5445], ["N", 0.1667, 0.3333, 0.5445], ["N", 0.3333, 0.6667, 0.5445], ["N", 0.3333, 0.1667, 0.5445], ["N", 0.5, 0.5, 0.5445], ["N", 0.6667, 0.8333, 0.5445], ["N", 0.5, 0.0, 0.5445], ["N", 0.6667, 0.3333, 0.5445], ["N", 0.8333, 0.6667, 0.5445], ["N", 0.8333, 0.1667, 0.5445], ["Ga", 0.0, 0.5, 0.5015], ["Ga", 0.1667, 0.8333, 0.5015], ["Ga", 0.0, 0.0, 0.5015], ["Ga", 0.1667, 0.3333, 0.5015], ["Ga", 0.3333, 0.6667, 0.5015], ["Ga", 0.3333, 0.1667, 0.5015], ["Ga", 0.5, 0.5, 0.5015], ["Ga", 0.6667, 0.8333, 0.5015], ["Ga", 0.5, 0.0, 0.5015], ["Ga", 0.6667, 0.3333, 0.5015], ["Ga", 0.8333, 0.6667, 0.5015], ["Ga", 0.8333, 0.1667, 0.5015], ["N", 0.1667, 0.6667, 0.4875], ["N", 0.3333, 1.0, 0.4875], ["N", 0.1667, 0.1667, 0.4875], ["N", 0.3333, 0.5, 0.4875], ["N", 0.5, 0.8333, 0.4875], ["N", 0.5, 0.3333, 0.4875], ["N", 0.6667, 0.6667, 0.4875], ["N", 0.8333, 1.0, 0.4875], ["N", 0.6667, 0.1667, 0.4875], ["N", 0.8333, 0.5, 0.4875], ["N", 0.0, 0.8333, 0.4875], ["N", 1.0, 0.3333, 0.4875], ["Ga", 0.1667, 0.6667, 0.4446], ["Ga", 0.3333, 1.0, 0.4446], ["Ga", 0.1667, 0.1667, 0.4446], ["Ga", 0.3333, 0.5, 0.4446], ["Ga", 0.5, 0.8333, 0.4446], ["Ga", 0.5, 0.3333, 0.4446], ["Ga", 0.6667, 0.6667, 0.4446], ["Ga", 0.8333, 1.0, 0.4446], ["Ga", 0.6667, 0.1667, 0.4446], ["Ga", 0.8333, 0.5, 0.4446], ["Ga", 0.0, 0.8333, 0.4446], ["Ga", 1.0, 0.3333, 0.4446], ["N", 0.0, 0.5, 0.4305], ["N", 0.1667, 0.8333, 0.4305], ["N", 0.0, 0.0, 0.4305], ["N", 0.1667, 0.3333, 0.4305], ["N", 0.3333, 0.6667, 0.4305], ["N", 0.3333, 0.1667, 0.4305], ["N", 0.5, 0.5, 0.4305], ["N", 0.6667, 0.8333, 0.4305], ["N", 0.5, 0.0, 0.4305], ["N", 0.6667, 0.3333, 0.4305], ["N", 0.8333, 0.6667, 0.4305], ["N", 0.8333, 0.1667, 0.4305], ["Ga", 0.0, 0.5, 0.3876], ["Ga", 0.1667, 0.8333, 0.3876], ["Ga", 0.0, 0.0, 0.3876], ["Ga", 0.1667, 0.3333, 0.3876], ["Ga", 0.3333, 0.6667, 0.3876], ["Ga", 0.3333, 0.1667, 0.3876], ["Ga", 0.5, 0.5, 0.3876], ["Ga", 0.6667, 0.8333, 0.3876], ["Ga", 0.5, 0.0, 0.3876], ["Ga", 0.6667, 0.3333, 0.3876], ["Ga", 0.8333, 0.6667, 0.3876], ["Ga", 0.8333, 0.1667, 0.3876], ["N", 0.1667, 0.6667, 0.3735], ["N", 0.3333, 1.0, 0.3735], ["N", 0.1667, 0.1667, 0.3735], ["N", 0.3333, 0.5, 0.3735], ["N", 0.5, 0.8333, 0.3735], ["N", 0.5, 0.3333, 0.3735], ["N", 0.6667, 0.6667, 0.3735], ["N", 0.8333, 1.0, 0.3735], ["N", 0.6667, 0.1667, 0.3735], ["N", 0.8333, 0.5, 0.3735], ["N", 0.0, 0.8333, 0.3735], ["N", 1.0, 0.3333, 0.3735], ["H", 0.3333, 1.0, 0.3512], ["H", 0.1667, 0.1667, 0.3512], ["H", 0.3333, 0.5, 0.3512], ["H", 0.5, 0.8333, 0.3512], ["H", 0.6667, 0.6667, 0.3512], ["H", 0.6667, 0.1667, 0.3512], ["H", 0.8333, 0.5, 0.3512], ["H", 0.0, 0.8333, 0.3512], ["H", 1.0, 0.3333, 0.3512], ["Ga", 0.0068, 0.5074, 0.9994], ["Ga", 0.1692, 0.8378, 0.0004], ["Ga", 0.0059, 0.0049, 0.999], ["Ga", 0.1725, 0.3411, 0.9998], ["Ga", 0.3377, 0.6711, 0.9994], ["Ga", 0.3391, 0.1739, 0.0005], ["Ga", 0.5045, 0.5064, 0.9997], ["Ga", 0.6693, 0.8372, 0.0009], ["Ga", 0.5041, 0.0017, 0.0024], ["Ga", 0.6712, 0.3366, 0.9987], ["Ga", 0.8373, 0.6739, 0.9979], ["Ga", 0.8384, 0.1707, 0.0013], ["N", 0.1711, 0.6717, 0.0136], ["N", 0.3354, 0.0031, 0.0147], ["N", 0.1713, 0.1735, 0.0136], ["N", 0.3392, 0.5066, 0.0145], ["N", 0.5021, 0.8344, 0.0153], ["N", 0.5078, 0.3413, 0.0136], ["N", 0.6718, 0.6711, 0.014], ["N", 0.8381, 0.0034, 0.0138], ["N", 0.6699, 0.1702, 0.0145], ["N", 0.8385, 0.5071, 0.0127], ["N", 0.0028, 0.8361, 0.014], ["N", 0.0062, 0.341, 0.0143], ["Ga", 0.1673, 0.6672, 0.0567], ["Ga", 0.3331, 0.0001, 0.0571], ["Ga", 0.1672, 0.1676, 0.0565], ["Ga", 0.3344, 0.5011, 0.0568], ["Ga", 0.4999, 0.8326, 0.0574], ["Ga", 0.5015, 0.3348, 0.0566], ["Ga", 0.6676, 0.6669, 0.0566], ["Ga", 0.8342, 0.0002, 0.0567], ["Ga", 0.6672, 0.1676, 0.0571], ["Ga", 0.8341, 0.5015, 0.056], ["Ga", 0.9999, 0.8332, 0.0566], ["Ga", 0.0015, 0.335, 0.0569], ["N", 0.0, 0.5, 0.071], ["N", 0.1667, 0.8333, 0.071], ["N", 0.0, 0.0, 0.071], ["N", 0.1667, 0.3333, 0.071], ["N", 0.3333, 0.6667, 0.071], ["N", 0.3333, 0.1667, 0.071], ["N", 0.5, 0.5, 0.071], ["N", 0.6667, 0.8333, 0.071], ["N", 0.5, 0.0, 0.071], ["N", 0.6667, 0.3333, 0.071], ["N", 0.8333, 0.6667, 0.071], ["N", 0.8333, 0.1667, 0.071], ["Ga", 0.0, 0.5, 0.1139], ["Ga", 0.1667, 0.8333, 0.1139], ["Ga", 0.0, 0.0, 0.1139], ["Ga", 0.1667, 0.3333, 0.1139], ["Ga", 0.3333, 0.6667, 0.1139], ["Ga", 0.3333, 0.1667, 0.1139], ["Ga", 0.5, 0.5, 0.1139], ["Ga", 0.6667, 0.8333, 0.1139], ["Ga", 0.5, 0.0, 0.1139], ["Ga", 0.6667, 0.3333, 0.1139], ["Ga", 0.8333, 0.6667, 0.1139], ["Ga", 0.8333, 0.1667, 0.1139], ["N", 0.1667, 0.6667, 0.128], ["N", 0.3333, 1.0, 0.128], ["N", 0.1667, 0.1667, 0.128], ["N", 0.3333, 0.5, 0.128], ["N", 0.5, 0.8333, 0.128], ["N", 0.5, 0.3333, 0.128], ["N", 0.6667, 0.6667, 0.128], ["N", 0.8333, 1.0, 0.128], ["N", 0.6667, 0.1667, 0.128], ["N", 0.8333, 0.5, 0.128], ["N", 0.0, 0.8333, 0.128], ["N", 1.0, 0.3333, 0.128], ["Ga", 0.1667, 0.6667, 0.1709], ["Ga", 0.3333, 1.0, 0.1709], ["Ga", 0.1667, 0.1667, 0.1709], ["Ga", 0.3333, 0.5, 0.1709], ["Ga", 0.5, 0.8333, 0.1709], ["Ga", 0.5, 0.3333, 0.1709], ["Ga", 0.6667, 0.6667, 0.1709], ["Ga", 0.8333, 1.0, 0.1709], ["Ga", 0.6667, 0.1667, 0.1709], ["Ga", 0.8333, 0.5, 0.1709], ["Ga", 0.0, 0.8333, 0.1709], ["Ga", 1.0, 0.3333, 0.1709], ["N", 0.0, 0.5, 0.185], ["N", 0.1667, 0.8333, 0.185], ["N", 0.0, 0.0, 0.185], ["N", 0.1667, 0.3333, 0.185], ["N", 0.3333, 0.6667, 0.185], ["N", 0.3333, 0.1667, 0.185], ["N", 0.5, 0.5, 0.185], ["N", 0.6667, 0.8333, 0.185], ["N", 0.5, 0.0, 0.185], ["N", 0.6667, 0.3333, 0.185], ["N", 0.8333, 0.6667, 0.185], ["N", 0.8333, 0.1667, 0.185], ["Ga", 0.0, 0.5, 0.2279], ["Ga", 0.1667, 0.8333, 0.2279], ["Ga", 0.0, 0.0, 0.2279], ["Ga", 0.1667, 0.3333, 0.2279], ["Ga", 0.3333, 0.6667, 0.2279], ["Ga", 0.3333, 0.1667, 0.2279], ["Ga", 0.5, 0.5, 0.2279], ["Ga", 0.6667, 0.8333, 0.2279], ["Ga", 0.5, 0.0, 0.2279], ["Ga", 0.6667, 0.3333, 0.2279], ["Ga", 0.8333, 0.6667, 0.2279], ["Ga", 0.8333, 0.1667, 0.2279], ["N", 0.1667, 0.6667, 0.2419], ["N", 0.3333, 1.0, 0.2419], ["N", 0.1667, 0.1667, 0.2419], ["N", 0.3333, 0.5, 0.2419], ["N", 0.5, 0.8333, 0.2419], ["N", 0.5, 0.3333, 0.2419], ["N", 0.6667, 0.6667, 0.2419], ["N", 0.8333, 1.0, 0.2419], ["N", 0.6667, 0.1667, 0.2419], ["N", 0.8333, 0.5, 0.2419], ["N", 0.0, 0.8333, 0.2419], ["N", 1.0, 0.3333, 0.2419], ["H", 0.3333, 1.0, 0.2643], ["H", 0.1667, 0.1667, 0.2643], ["H", 0.3333, 0.5, 0.2643], ["H", 0.5, 0.8333, 0.2643], ["H", 0.6667, 0.6667, 0.2643], ["H", 0.6667, 0.1667, 0.2643], ["H", 0.8333, 0.5, 0.2643], ["H", 0.0, 0.8333, 0.2643], ["H", 1.0, 0.3333, 0.2643], ["O", 0.1812, 0.8296, 0.6549], ["Ti", 0.3424, 0.5695, 0.7327], ["O", 0.29, 0.9223, 0.8647], ["O", 0.8332, 0.7018, 0.9571], ["O", 0.204, 0.0853, 0.7047], ["O", 0.7361, 0.9713, 0.7677], ["O", 0.9533, 0.6383, 0.7046], ["O", 0.6731, 0.3716, 0.6544], ["O", 0.7954, 0.8406, 0.7055], ["O", 0.0563, 0.4466, 0.69], ["O", 0.6444, 0.2058, 0.7584], ["O", 0.7136, 0.8104, 0.855], ["O", 0.5553, 0.9822, 0.8019], ["Ti", 0.5176, 0.8419, 0.9359], ["O", 0.1031, 0.6246, 0.8561], ["Ti", 0.6647, 0.6763, 0.9347], ["O", 0.2144, 0.3858, 0.9607], ["O", 0.4145, 0.4395, 0.7993], ["Ti", 0.3305, 0.1263, 0.7333], ["O", 0.7685, 0.6575, 0.7762], ["O", 0.8671, 0.202, 0.962], ["Ti", 0.8605, 0.3379, 0.9436], ["O", 0.1746, 0.8381, 0.9583], ["O", 0.645, 0.8278, 0.9607], ["Ti", 0.6588, 0.6833, 0.6849], ["Ti", 0.1654, 0.6692, 0.9315], ["Ti", 0.3201, 0.993, 0.6757], ["O", 0.5821, 0.7592, 0.8082], ["O", 0.7824, 0.6538, 0.6563], ["O", 0.5074, 0.6826, 0.917], ["O", 0.6845, 0.8453, 0.6556], ["Ti", 0.3471, 0.2129, 0.9001], ["Hf", 0.2438, 0.8076, 0.7516], ["O", 0.2389, 0.6496, 0.7241], ["Hf", 0.9044, 0.0691, 0.7432], ["O", 0.7162, 0.3424, 0.9595], ["O", 0.7992, 0.1894, 0.8117], ["Ti", 0.8145, 0.9977, 0.6775], ["O", 0.8616, 0.0759, 0.8614], ["Hf", 0.8774, 0.7178, 0.739], ["O", 0.36, 0.24, 0.8616], ["Ti", 0.2575, 0.3071, 0.7761], ["O", 0.8805, 0.9246, 0.8103], ["Hf", 0.3561, 0.0121, 0.94], ["O", 0.0956, 0.8646, 0.8189], ["O", 0.2465, 0.4687, 0.7678], ["O", 0.9999, 0.9021, 0.8811], ["Ti", 0.7091, 0.5206, 0.8683], ["O", 0.0437, 0.7241, 0.7576], ["Ti", 0.6299, 0.1419, 0.7222], ["O", 0.3455, 0.3686, 0.9114], ["Ti", 0.3401, 0.5004, 0.9356], ["O", 0.072, 0.1647, 0.7709], ["O", 0.5118, 0.5346, 0.9589], ["Ti", 0.2302, 0.5831, 0.8661], ["O", 0.0584, 0.7182, 0.9096], ["O", 0.2456, 0.8638, 0.7071], ["O", 0.254, 0.9988, 0.763], ["O", 0.7602, 0.3095, 0.7029], ["Hf", 0.738, 0.7063, 0.8159], ["O", 0.8124, 0.8572, 0.9181], ["O", 0.3316, 0.748, 0.7838], ["O", 0.4961, 0.5266, 0.6544], ["Ti", 0.6405, 0.1711, 0.7983], ["Ti", 0.4319, 0.3142, 0.8257], ["O", 0.4939, 0.6811, 0.7562], ["Hf", 0.3756, 0.6054, 0.8021], ["O", 0.7372, 0.0547, 0.7089], ["O", 0.3979, 0.7444, 0.8589], ["O", 0.1998, 0.3219, 0.6539], ["O", 0.3403, 0.8315, 0.9152], ["Ti", 0.7929, 0.5078, 0.678], ["O", 0.2123, 0.0424, 0.9145], ["Ti", 0.6583, 0.1873, 0.8869], ["O", 0.9627, 0.5536, 0.6533], ["Ti", 0.435, 0.9062, 0.8759], ["O", 0.3782, 0.17, 0.9621], ["O", 0.9698, 0.9211, 0.7513], ["O", 0.5947, 0.9731, 0.9068], ["O", 0.4649, 0.0044, 0.6563], ["Ti", 0.8444, 0.9245, 0.8796], ["Hf", 0.0011, 0.866, 0.9299], ["O", 0.021, 0.5185, 0.9568], ["O", 0.8389, 0.1552, 0.6571], ["O", 0.9896, 0.0139, 0.6544], ["Hf", 0.0793, 0.9883, 0.7912], ["O", 0.9335, 0.2641, 0.7393], ["Hf", 0.7376, 0.9914, 0.8256], ["O", 0.2486, 0.4937, 0.835], ["O", 0.2807, 0.4157, 0.7075], ["O", 0.0304, 0.9981, 0.9602], ["O", 0.6872, 0.3473, 0.869], ["O", 0.2528, 0.182, 0.8062], ["Ti", 0.5447, 0.8656, 0.7685], ["O", 0.6837, 0.5753, 0.9042], ["O", 0.5988, 0.0562, 0.8563], ["O", 0.3627, 0.289, 0.748], ["Ti", 0.1402, 0.1533, 0.6746], ["O", 0.6982, 0.5678, 0.7075], ["O", 0.281, 0.1213, 0.6534], ["Ti", 0.3394, 0.508, 0.6727], ["O", 0.2781, 0.6238, 0.6558], ["O", 0.4863, 0.152, 0.9062], ["Hf", 0.1247, 0.6583, 0.6851], ["O", 0.5887, 0.5108, 0.8396], ["O", 0.495, 0.9759, 0.9621], ["Hf", 0.0822, 0.7959, 0.8588], ["O", 0.8223, 0.2734, 0.906], ["O", 0.993, 0.1375, 0.6999], ["O", 0.8563, 0.6581, 0.8473], ["O", 0.2084, 0.548, 0.9083], ["O", 0.3335, 0.6763, 0.9581], ["O", 0.4824, 0.9375, 0.7412], ["Ti", 0.9188, 0.2852, 0.7009], ["O", 0.5436, 0.2555, 0.8128], ["O", 0.4652, 0.1321, 0.708], ["O", 0.4813, 0.6521, 0.6983]]}, "structure_after_r2scan": {"lattice_angstrom": [[9.567, 5.524, 0.0], [-9.567, 5.524, 0.0], [0.0, 0.0, 45.588]], "sites_fractional": [["Ga", 0.9921, 0.5018, 0.6156], ["Ga", 0.164, 0.8289, 0.615], ["Ga", 0.9957, 0.9969, 0.6132], ["Ga", 0.166, 0.3299, 0.614], ["Ga", 0.325, 0.6612, 0.6158], ["Ga", 0.3265, 0.1596, 0.6143], ["Ga", 0.5, 0.4988, 0.6138], ["Ga", 0.664, 0.8306, 0.6144], ["Ga", 0.4948, 0.9979, 0.6163], ["Ga", 0.6638, 0.3327, 0.6162], ["Ga", 0.8267, 0.6628, 0.616], ["Ga", 0.831, 0.1657, 0.6162], ["N", 0.1624, 0.6629, 0.6008], ["N", 0.3296, 0.9957, 0.6004], ["N", 0.1623, 0.1629, 0.5999], ["N", 0.3315, 0.4986, 0.6009], ["N", 0.4947, 0.8295, 0.6028], ["N", 0.4945, 0.3282, 0.6019], ["N", 0.6645, 0.6659, 0.6003], ["N", 0.8295, 0.9992, 0.6006], ["N", 0.6636, 0.1646, 0.6025], ["N", 0.8267, 0.4986, 0.6003], ["N", 0.996, 0.8288, 0.6021], ["N", 0.9984, 0.3346, 0.603], ["Ga", 0.1662, 0.6661, 0.5584], ["Ga", 0.333, 0.9993, 0.5583], ["Ga", 0.1665, 0.1664, 0.5577], ["Ga", 0.3333, 0.5003, 0.5583], ["Ga", 0.499, 0.8329, 0.5591], ["Ga", 0.4997, 0.3325, 0.5587], ["Ga", 0.6671, 0.6668, 0.5581], ["Ga", 0.8328, 0.0003, 0.5582], ["Ga", 0.6662, 0.1665, 0.5592], ["Ga", 0.8324, 0.5001, 0.5583], ["Ga", 0.9994, 0.8321, 0.5588], ["Ga", 0.9996, 0.3338, 0.5591], ["N", 0.0, 0.5, 0.5445], ["N", 0.1667, 0.8333, 0.5445], ["N", 0.0, 0.0, 0.5445], ["N", 0.1667, 0.3333, 0.5445], ["N", 0.3333, 0.6667, 0.5445], ["N", 0.3333, 0.1667, 0.5445], ["N", 0.5, 0.5, 0.5445], ["N", 0.6667, 0.8333, 0.5445], ["N", 0.5, 0.0, 0.5445], ["N", 0.6667, 0.3333, 0.5445], ["N", 0.8333, 0.6667, 0.5445], ["N", 0.8333, 0.1667, 0.5445], ["Ga", 0.0, 0.5, 0.5015], ["Ga", 0.1667, 0.8333, 0.5015], ["Ga", 0.0, 0.0, 0.5015], ["Ga", 0.1667, 0.3333, 0.5015], ["Ga", 0.3333, 0.6667, 0.5015], ["Ga", 0.3333, 0.1667, 0.5015], ["Ga", 0.5, 0.5, 0.5015], ["Ga", 0.6667, 0.8333, 0.5015], ["Ga", 0.5, 0.0, 0.5015], ["Ga", 0.6667, 0.3333, 0.5015], ["Ga", 0.8333, 0.6667, 0.5015], ["Ga", 0.8333, 0.1667, 0.5015], ["N", 0.1667, 0.6667, 0.4875], ["N", 0.3333, 1.0, 0.4875], ["N", 0.1667, 0.1667, 0.4875], ["N", 0.3333, 0.5, 0.4875], ["N", 0.5, 0.8333, 0.4875], ["N", 0.5, 0.3333, 0.4875], ["N", 0.6667, 0.6667, 0.4875], ["N", 0.8333, 1.0, 0.4875], ["N", 0.6667, 0.1667, 0.4875], ["N", 0.8333, 0.5, 0.4875], ["N", 0.0, 0.8333, 0.4875], ["N", 1.0, 0.3333, 0.4875], ["Ga", 0.1667, 0.6667, 0.4446], ["Ga", 0.3333, 1.0, 0.4446], ["Ga", 0.1667, 0.1667, 0.4446], ["Ga", 0.3333, 0.5, 0.4446], ["Ga", 0.5, 0.8333, 0.4446], ["Ga", 0.5, 0.3333, 0.4446], ["Ga", 0.6667, 0.6667, 0.4446], ["Ga", 0.8333, 1.0, 0.4446], ["Ga", 0.6667, 0.1667, 0.4446], ["Ga", 0.8333, 0.5, 0.4446], ["Ga", 0.0, 0.8333, 0.4446], ["Ga", 1.0, 0.3333, 0.4446], ["N", 0.0, 0.5, 0.4305], ["N", 0.1667, 0.8333, 0.4305], ["N", 0.0, 0.0, 0.4305], ["N", 0.1667, 0.3333, 0.4305], ["N", 0.3333, 0.6667, 0.4305], ["N", 0.3333, 0.1667, 0.4305], ["N", 0.5, 0.5, 0.4305], ["N", 0.6667, 0.8333, 0.4305], ["N", 0.5, 0.0, 0.4305], ["N", 0.6667, 0.3333, 0.4305], ["N", 0.8333, 0.6667, 0.4305], ["N", 0.8333, 0.1667, 0.4305], ["Ga", 0.0, 0.5, 0.3876], ["Ga", 0.1667, 0.8333, 0.3876], ["Ga", 0.0, 0.0, 0.3876], ["Ga", 0.1667, 0.3333, 0.3876], ["Ga", 0.3333, 0.6667, 0.3876], ["Ga", 0.3333, 0.1667, 0.3876], ["Ga", 0.5, 0.5, 0.3876], ["Ga", 0.6667, 0.8333, 0.3876], ["Ga", 0.5, 0.0, 0.3876], ["Ga", 0.6667, 0.3333, 0.3876], ["Ga", 0.8333, 0.6667, 0.3876], ["Ga", 0.8333, 0.1667, 0.3876], ["N", 0.1667, 0.6667, 0.3735], ["N", 0.3333, 1.0, 0.3735], ["N", 0.1667, 0.1667, 0.3735], ["N", 0.3333, 0.5, 0.3735], ["N", 0.5, 0.8333, 0.3735], ["N", 0.5, 0.3333, 0.3735], ["N", 0.6667, 0.6667, 0.3735], ["N", 0.8333, 1.0, 0.3735], ["N", 0.6667, 0.1667, 0.3735], ["N", 0.8333, 0.5, 0.3735], ["N", 0.0, 0.8333, 0.3735], ["N", 1.0, 0.3333, 0.3735], ["H", 0.3333, 1.0, 0.3512], ["H", 0.1667, 0.1667, 0.3512], ["H", 0.3333, 0.5, 0.3512], ["H", 0.5, 0.8333, 0.3512], ["H", 0.6667, 0.6667, 0.3512], ["H", 0.6667, 0.1667, 0.3512], ["H", 0.8333, 0.5, 0.3512], ["H", 0.0, 0.8333, 0.3512], ["H", 1.0, 0.3333, 0.3512], ["Ga", 0.0062, 0.505, 0.9996], ["Ga", 0.1678, 0.8351, 0.0006], ["Ga", 0.0057, 0.0033, 0.9991], ["Ga", 0.1722, 0.3393, 0.0002], ["Ga", 0.3374, 0.6693, 0.9999], ["Ga", 0.3388, 0.1715, 0.0008], ["Ga", 0.504, 0.5047, 0.0002], ["Ga", 0.669, 0.836, 0.0012], ["Ga", 0.5034, 0.9997, 0.0027], ["Ga", 0.6719, 0.3348, 0.9988], ["Ga", 0.8365, 0.6719, 0.9985], ["Ga", 0.8385, 0.1693, 0.0016], ["N", 0.1707, 0.6698, 0.0138], ["N", 0.3347, 0.0006, 0.0148], ["N", 0.1711, 0.1716, 0.0137], ["N", 0.339, 0.5051, 0.0148], ["N", 0.5019, 0.8327, 0.0155], ["N", 0.5079, 0.3395, 0.0136], ["N", 0.6713, 0.6698, 0.0142], ["N", 0.8381, 0.0019, 0.0139], ["N", 0.6698, 0.1685, 0.0145], ["N", 0.8385, 0.5053, 0.0129], ["N", 0.0023, 0.8346, 0.0141], ["N", 0.0061, 0.3395, 0.0145], ["Ga", 0.1672, 0.667, 0.0567], ["Ga", 0.3329, 0.9997, 0.0572], ["Ga", 0.167, 0.1673, 0.0566], ["Ga", 0.3342, 0.5009, 0.057], ["Ga", 0.4999, 0.8325, 0.0575], ["Ga", 0.5016, 0.3346, 0.0566], ["Ga", 0.6675, 0.6668, 0.0568], ["Ga", 0.8342, 0.0, 0.0568], ["Ga", 0.6671, 0.1674, 0.0571], ["Ga", 0.8341, 0.5012, 0.0561], ["Ga", 0.9998, 0.8331, 0.0567], ["Ga", 0.0015, 0.3348, 0.057], ["N", 0.0, 0.5, 0.071], ["N", 0.1667, 0.8333, 0.071], ["N", 0.0, 0.0, 0.071], ["N", 0.1667, 0.3333, 0.071], ["N", 0.3333, 0.6667, 0.071], ["N", 0.3333, 0.1667, 0.071], ["N", 0.5, 0.5, 0.071], ["N", 0.6667, 0.8333, 0.071], ["N", 0.5, 0.0, 0.071], ["N", 0.6667, 0.3333, 0.071], ["N", 0.8333, 0.6667, 0.071], ["N", 0.8333, 0.1667, 0.071], ["Ga", 0.0, 0.5, 0.1139], ["Ga", 0.1667, 0.8333, 0.1139], ["Ga", 0.0, 0.0, 0.1139], ["Ga", 0.1667, 0.3333, 0.1139], ["Ga", 0.3333, 0.6667, 0.1139], ["Ga", 0.3333, 0.1667, 0.1139], ["Ga", 0.5, 0.5, 0.1139], ["Ga", 0.6667, 0.8333, 0.1139], ["Ga", 0.5, 0.0, 0.1139], ["Ga", 0.6667, 0.3333, 0.1139], ["Ga", 0.8333, 0.6667, 0.1139], ["Ga", 0.8333, 0.1667, 0.1139], ["N", 0.1667, 0.6667, 0.128], ["N", 0.3333, 1.0, 0.128], ["N", 0.1667, 0.1667, 0.128], ["N", 0.3333, 0.5, 0.128], ["N", 0.5, 0.8333, 0.128], ["N", 0.5, 0.3333, 0.128], ["N", 0.6667, 0.6667, 0.128], ["N", 0.8333, 1.0, 0.128], ["N", 0.6667, 0.1667, 0.128], ["N", 0.8333, 0.5, 0.128], ["N", 0.0, 0.8333, 0.128], ["N", 1.0, 0.3333, 0.128], ["Ga", 0.1667, 0.6667, 0.1709], ["Ga", 0.3333, 1.0, 0.1709], ["Ga", 0.1667, 0.1667, 0.1709], ["Ga", 0.3333, 0.5, 0.1709], ["Ga", 0.5, 0.8333, 0.1709], ["Ga", 0.5, 0.3333, 0.1709], ["Ga", 0.6667, 0.6667, 0.1709], ["Ga", 0.8333, 1.0, 0.1709], ["Ga", 0.6667, 0.1667, 0.1709], ["Ga", 0.8333, 0.5, 0.1709], ["Ga", 0.0, 0.8333, 0.1709], ["Ga", 1.0, 0.3333, 0.1709], ["N", 0.0, 0.5, 0.185], ["N", 0.1667, 0.8333, 0.185], ["N", 0.0, 0.0, 0.185], ["N", 0.1667, 0.3333, 0.185], ["N", 0.3333, 0.6667, 0.185], ["N", 0.3333, 0.1667, 0.185], ["N", 0.5, 0.5, 0.185], ["N", 0.6667, 0.8333, 0.185], ["N", 0.5, 0.0, 0.185], ["N", 0.6667, 0.3333, 0.185], ["N", 0.8333, 0.6667, 0.185], ["N", 0.8333, 0.1667, 0.185], ["Ga", 0.0, 0.5, 0.2279], ["Ga", 0.1667, 0.8333, 0.2279], ["Ga", 0.0, 0.0, 0.2279], ["Ga", 0.1667, 0.3333, 0.2279], ["Ga", 0.3333, 0.6667, 0.2279], ["Ga", 0.3333, 0.1667, 0.2279], ["Ga", 0.5, 0.5, 0.2279], ["Ga", 0.6667, 0.8333, 0.2279], ["Ga", 0.5, 0.0, 0.2279], ["Ga", 0.6667, 0.3333, 0.2279], ["Ga", 0.8333, 0.6667, 0.2279], ["Ga", 0.8333, 0.1667, 0.2279], ["N", 0.1667, 0.6667, 0.2419], ["N", 0.3333, 1.0, 0.2419], ["N", 0.1667, 0.1667, 0.2419], ["N", 0.3333, 0.5, 0.2419], ["N", 0.5, 0.8333, 0.2419], ["N", 0.5, 0.3333, 0.2419], ["N", 0.6667, 0.6667, 0.2419], ["N", 0.8333, 1.0, 0.2419], ["N", 0.6667, 0.1667, 0.2419], ["N", 0.8333, 0.5, 0.2419], ["N", 0.0, 0.8333, 0.2419], ["N", 1.0, 0.3333, 0.2419], ["H", 0.3333, 1.0, 0.2643], ["H", 0.1667, 0.1667, 0.2643], ["H", 0.3333, 0.5, 0.2643], ["H", 0.5, 0.8333, 0.2643], ["H", 0.6667, 0.6667, 0.2643], ["H", 0.6667, 0.1667, 0.2643], ["H", 0.8333, 0.5, 0.2643], ["H", 0.0, 0.8333, 0.2643], ["H", 1.0, 0.3333, 0.2643], ["O", 0.1807, 0.8193, 0.6552], ["Ti", 0.3455, 0.5461, 0.7332], ["O", 0.2795, 0.9078, 0.8662], ["O", 0.8297, 0.695, 0.9577], ["O", 0.2004, 0.0658, 0.7045], ["O", 0.7423, 0.9498, 0.7687], ["O", 0.9591, 0.6152, 0.7057], ["O", 0.682, 0.3652, 0.6554], ["O", 0.7948, 0.8476, 0.7051], ["O", 0.0618, 0.4321, 0.6918], ["O", 0.6393, 0.1789, 0.7611], ["O", 0.7141, 0.791, 0.8541], ["O", 0.5598, 0.9518, 0.8035], ["Ti", 0.512, 0.8346, 0.9366], ["O", 0.1004, 0.6032, 0.857], ["Ti", 0.6628, 0.6718, 0.9353], ["O", 0.2114, 0.3793, 0.9611], ["O", 0.4105, 0.4117, 0.7991], ["Ti", 0.3264, 0.1032, 0.7334], ["O", 0.7711, 0.6157, 0.7785], ["O", 0.8671, 0.1969, 0.9622], ["Ti", 0.86, 0.3315, 0.9436], ["O", 0.1671, 0.8302, 0.9586], ["O", 0.6418, 0.8238, 0.9612], ["Ti", 0.6688, 0.6851, 0.6855], ["Ti", 0.1632, 0.6589, 0.9318], ["Ti", 0.3195, 0.9786, 0.6759], ["O", 0.585, 0.7298, 0.8073], ["O", 0.7945, 0.6535, 0.6565], ["O", 0.5048, 0.6781, 0.9175], ["O", 0.6891, 0.8384, 0.6548], ["Ti", 0.3385, 0.2024, 0.9007], ["Hf", 0.2539, 0.7864, 0.7519], ["O", 0.2467, 0.6312, 0.7239], ["Hf", 0.9005, 0.0323, 0.7409], ["O", 0.7171, 0.3377, 0.9597], ["O", 0.7973, 0.1662, 0.8124], ["Ti", 0.818, 0.9962, 0.6758], ["O", 0.8603, 0.0551, 0.8593], ["Hf", 0.8849, 0.6798, 0.7425], ["O", 0.3484, 0.2236, 0.8621], ["Ti", 0.2515, 0.2783, 0.7758], ["O", 0.8837, 0.8946, 0.8092], ["Hf", 0.3496, 0.0036, 0.9407], ["O", 0.0951, 0.8384, 0.8194], ["O", 0.2469, 0.4443, 0.7677], ["O", 0.9951, 0.8831, 0.8815], ["Ti", 0.6999, 0.5048, 0.8703], ["O", 0.0535, 0.6939, 0.7599], ["Ti", 0.6324, 0.1293, 0.7239], ["O", 0.3446, 0.3628, 0.9118], ["Ti", 0.3386, 0.4929, 0.9362], ["O", 0.0731, 0.13, 0.7678], ["O", 0.5087, 0.5297, 0.9595], ["Ti", 0.2332, 0.57, 0.8667], ["O", 0.0539, 0.7044, 0.91], ["O", 0.2499, 0.8458, 0.7072], ["O", 0.2546, 0.9732, 0.7629], ["O", 0.7624, 0.2969, 0.7066], ["Hf", 0.7382, 0.6761, 0.8165], ["O", 0.8083, 0.8492, 0.9183], ["O", 0.3377, 0.7232, 0.7838], ["O", 0.5053, 0.5211, 0.6541], ["Ti", 0.6349, 0.1417, 0.8012], ["Ti", 0.4279, 0.2919, 0.8265], ["O", 0.4993, 0.6563, 0.7557], ["Hf", 0.3778, 0.5784, 0.8026], ["O", 0.7404, 0.0474, 0.7088], ["O", 0.3968, 0.7341, 0.8601], ["O", 0.2061, 0.3166, 0.6536], ["O", 0.3366, 0.824, 0.9161], ["Ti", 0.8033, 0.5085, 0.6775], ["O", 0.2041, 0.0327, 0.9152], ["Ti", 0.648, 0.1714, 0.8894], ["O", 0.9699, 0.5434, 0.6537], ["Ti", 0.4287, 0.897, 0.876], ["O", 0.3711, 0.1618, 0.9624], ["O", 0.9633, 0.8817, 0.7511], ["O", 0.5874, 0.9709, 0.9074], ["O", 0.465, 0.9941, 0.6561], ["Ti", 0.842, 0.9072, 0.8791], ["Hf", 0.9983, 0.8574, 0.9307], ["O", 0.021, 0.5122, 0.9574], ["O", 0.835, 0.1495, 0.6565], ["O", 0.9937, 0.0125, 0.6539], ["Hf", 0.0838, 0.9599, 0.7908], ["O", 0.9341, 0.2355, 0.7415], ["Hf", 0.7484, 0.9645, 0.8226], ["O", 0.2563, 0.4786, 0.8364], ["O", 0.2931, 0.399, 0.7067], ["O", 0.0236, 0.9906, 0.9602], ["O", 0.6756, 0.3344, 0.8718], ["O", 0.2463, 0.1556, 0.8063], ["Ti", 0.5487, 0.8395, 0.7688], ["O", 0.6775, 0.5665, 0.9057], ["O", 0.5825, 0.0534, 0.8571], ["O", 0.364, 0.2661, 0.7485], ["Ti", 0.1459, 0.1483, 0.6749], ["O", 0.7118, 0.5701, 0.7076], ["O", 0.2846, 0.114, 0.6538], ["Ti", 0.3507, 0.5018, 0.6727], ["O", 0.2842, 0.6158, 0.656], ["O", 0.4767, 0.1453, 0.9079], ["Hf", 0.1321, 0.6422, 0.6853], ["O", 0.5835, 0.4909, 0.84], ["O", 0.4893, 0.9692, 0.9627], ["Hf", 0.0755, 0.7723, 0.86], ["O", 0.8182, 0.2617, 0.9065], ["O", 0.996, 0.1294, 0.6992], ["O", 0.8518, 0.6354, 0.8488], ["O", 0.208, 0.5391, 0.9091], ["O", 0.3324, 0.6716, 0.9587], ["O", 0.4852, 0.9132, 0.7424], ["Ti", 0.9212, 0.273, 0.7044], ["O", 0.5379, 0.2306, 0.8145], ["O", 0.4644, 0.1125, 0.709], ["O", 0.4885, 0.6423, 0.6984]]}, "definitions": "The barrier for holes is the channel's valence edge less the insulator's, and that for electrons is the insulator's conduction edge less the channel's. By our own rule, the glass's valence edge passes over one filled level for every 20 anions, which in oxides usually puts it 0.2 to 0.7 eV under the highest, and with nitrogen can put it further. Its conduction edge passes over up to as many empty levels that are spread over fewer than ten atoms.", "run_times": ["r²SCAN and HSE06 on the channel's crystal (4 atoms): 11 s on 16 vCPUs (Intel Xeon).", "melt, quench and vibrations of the glass with PET-MAD, 6 runs (102 atoms): 1,561 to 2,541 s each on 4 vCPUs (AMD EPYC).", "r²SCAN relaxation of the glass in the DFT code, 6 runs (102 atoms): 176 to 588 s each on 16 vCPUs (AMD EPYC).", "levels of the glass in the DFT code, once with HSE06 and twice with dielectric-dependent PBE0, 6 runs (102 atoms): 340 to 670 s each on 16 vCPUs (AMD EPYC).", "melt and quench of the insulator on the channel with PET-MAD, 10 runs (285 atoms): 932 to 2,369 s each on 16 vCPUs (AMD EPYC, Intel Xeon).", "r²SCAN relaxation of the stack in the DFT code, 10 runs (375 atoms): 422 to 1,216 s each on 16 vCPUs (AMD EPYC, Intel Xeon)."]}